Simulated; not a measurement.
{"formula": "BaCaZn17", "space_group": "R3m", "property": "plasma frequency and Fermi velocity", "method": {"name": "r²SCAN", "program": "The DFT code and BoltzTraP2 26.3.1", "known_error": "In our tests on 28 metals, its plasma frequencies missed the measured ones by 13% in the median and were mostly too high, most of all in the magnets Fe and FeSn, at 1.7 and 2.6 times the measured."}, "notes": ["BoltzTraP2 interpolated the bands from 3984 irreducible k-points. The sums over the Fermi surface are at 300 K, without spin–orbit coupling. The plasma frequency is Drude's, unscreened. All electrons are taken to have one mean free path λ, which isn't calculated. Correlations that make electrons heavier are left out."], "values": {"plasma_frequency_eV": 4.02, "rms_fermi_velocity_1e5_m_per_s": 5.5, "resistivity_times_mean_free_path_1e-16_ohm_m2": 18.3, "lowest_plasma_frequency_eV": 4.01, "highest_plasma_frequency_eV": 4.03, "resistivity_times_mean_free_path_along_best_axis_1e-16_ohm_m2": 18.2, "resistivity_times_mean_free_path_along_worst_axis_1e-16_ohm_m2": 18.3}, "structure": {"cell": {"a": 9.088, "c": 13.269}, "sites": [["Ba", "3a", 0, 0, 0.001], ["Ca", "3a", 0, 0, 0.322], ["Zn", "3a", 0, 0, 0.5591], ["Zn", "3a", 0, 0, 0.7551], ["Zn", "9b", 0.1682, 0.8318, 0.15], ["Zn", "9b", 0.1666, 0.8334, 0.4927], ["Zn", "9b", 0.1686, 0.8314, 0.8379], ["Zn", "18c", 0.0465, 0.3773, 0.3263]], "relaxed_in": "r²SCAN", "starting_structure": "a calculated one from the Alexandria database"}, "ground_state": {"method": "r²SCAN", "program": "dft", "energy_above_hull_meV_per_atom": 63, "magnetic_order": "none"}, "notes_on_the_results": {"notes": ["The plasma frequency is 4.01 eV in the ab plane and 4.03 along c, with a root mean square of 4.02. On their own k-mesh, these sums have 0.34 states per eV and atom at the Fermi level.", "The resistivity times λ is 18.3 × 10⁻¹⁶ Ω m² in the ab plane and 18.2 along c, with a harmonic mean of 18.3."]}, "run_times": {"this_property": ["r²SCAN single point with band energies, 12 runs (19 atoms, 175 k-points): from 19 s (bands at 35 k-points) to 4.4 min (bands at 1,353 k-points) on 16 vCPUs, summing to 21 min.", "BoltzTraP2, band interpolation and Boltzmann transport, 5 runs (19 atoms, 6 bands): from 5 s (213 irreducible k-points) to 17 s (1,353 irreducible k-points) on 4 vCPUs (AMD EPYC), summing to 41 s.", "BoltzTraP2, band interpolation and Boltzmann transport (19 atoms, 6 bands, 3,984 irreducible k-points): 70 s on 32 vCPUs (AMD EPYC).", "Together these used 6.4 vCPU-hours."]}}